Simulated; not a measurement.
{"formula": "CdGeAs2", "space_group": "I-42d", "property": "relaxed structure and ground state", "method": {"name": "r²SCAN", "program": "ABINIT 10.8.3", "in_general": "The crystal is relaxed with density functional theory in ABINIT, a plane-wave PAW code, using r²SCAN, a meta-GGA functional, with spin. DFT starts from a learned potential's guess (PET-MAD or PET-OMat) where that lies near the starting structure, and from the starting structure too where the guess goes far. A few collinear magnetic orders are tried wherever a moment survives, and the relaxation keeps the starting symmetry unless such an order lowers it. All this is at 0 K, for perfectly ordered crystals, without zero-point energy, spin–orbit coupling, a Hubbard U or long-range dispersion forces. ABINIT's PAW files are the JTH set, which was made with PBE."}, "structure": {"cell": {"a": 5.984, "c": 11.313}, "sites": [["Cd", "4a", 0, 0, 0], ["Ge", "4b", 0, 0, 0.5], ["As", "8d", 0.2784, 0.25, 0.125]], "relaxed_in": "r²SCAN", "starting_structure": "a calculated one from the Materials Project", "before_relaxation": {"space_group": "I-42d", "cell": {"a": 5.978, "c": 11.329}, "sites": [["Cd", "4a", 0, 0, 0], ["Ge", "4b", 0, 0, 0.5], ["As", "8d", 0.2788, 0.25, 0.125]]}}, "values": {"volume_Å3_per_atom": 25.31, "density_g_per_cm3": 5.49, "formation_energy_eV_per_atom": -0.149, "band_gap_eV": 0.06, "least_direct_gap_eV": 0.06, "magnetic_order": "none"}, "notes_on_the_results": {"notes": ["Relaxed CdGeAs₂: space group I-42d, 8 atoms in the primitive cell, 25.31 Å³ per atom, 5.49 g/cm³", "Neighbours: Cd has 4 As at 2.65 Å [CdAs₄ tetrahedron, angles 107 to 115°]. Ge has 4 As at 2.45 Å [GeAs₄ tetrahedron]. As has 2 Ge at 2.45 Å and 2 Cd at 2.65 Å.", "Formation energy: −0.149 eV per atom, from hcp Cd (space group P6_3/mmc), Ge (space group Fd-3m) and black As (space group Cmce, not its usual form).", "Magnetism: no moments survive from a start with parallel spins.", "Band gap (r²SCAN): 0.06 eV, direct, at Γ."]}, "run_times": {"this_calculation": ["ABINIT, r²SCAN single point, 2 runs (8 atoms): 2.5 min (3×3×3 k-mesh, spin-polarised, light settings) and 3.5 min (245 k-points) on 16 vCPUs (AMD EPYC).", "The learned potential PET-OMat, finite-difference Hessian to precondition DFT's relaxation (8 atoms): 12 s on 4 vCPUs (AMD EPYC).", "ABINIT, r²SCAN relaxation (8 atoms, 5×5×5 k-mesh, 3 steps): 11 min on 16 vCPUs (Intel Xeon).", "ABINIT, r²SCAN single point with band energies (8 atoms, 245 k-points, bands at 79 k-points): 17 min on 16 vCPUs (AMD EPYC).", "Together these used 9.1 vCPU-hours."]}}